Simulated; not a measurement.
{"formula": "Sc4Co3Ir", "space_group": "Pmmm", "property": "Mössbauer parameters", "of": {"nucleus": "193Ir"}, "method": {"name": "r²SCAN", "program": "dft", "known_error": "These runs use the DFT code's usual PAW data, as the ground state did."}, "notes": ["The hyperfine field rests on the calculated magnetic order, leaves out its orbital and dipolar parts, which can be as large, and isn't given as a value. It has hardly been tested at this nucleus, and may be several times off.", "Spin–orbit coupling is left out, which can move the gradients at and beside Ir. In our tests it moved some heavy elements' by next to nothing, and Bi's in Bi₂Se₃ by over half.", "The gradients are those of the magnetic state, whose order, uneven filling of the orbitals or slight distortion can give a site a gradient or an asymmetry that the structure's symmetry forbids.", "The remaining notes are on the crystal's structure and ground state.", "r²SCAN puts the magnetic metals Cr, Fe and Co too low in energy beside many of their compounds, so one that has been made can seem unstable, most of all where that element is among its competing phases.", "r²SCAN can give a metal moments that are too large, or that the real one lacks, and can choose the wrong order."], "caution": "The crystal's structure or ground state is in some doubt; see the notes after the results.", "structure": {"cell": {"a": 3.169, "b": 4.47, "c": 8.941}, "sites": [["Sc", "1a", 0, 0, 0], ["Sc", "1c", 0, 0, 0.5], ["Sc", "2r", 0, 0.5, 0.2462], ["Co", "1f", 0.5, 0.5, 0], ["Co", "2s", 0.5, 0, 0.2487], ["Ir", "1h", 0.5, 0.5, 0.5]], "relaxed_in": "r²SCAN", "starting_structure": "a calculated one from the Alexandria database"}, "values": {"sites": {"Ir": {"isomer_shift_mm_per_s": 1.74, "quadrupole_splitting_mm_per_s": -1.12, "Vzz_1e21_V_per_m2": -7.19, "asymmetry": 0.2, "Vzz_axis": "at 63° to its shortest bond (to Sc)", "contact_hyperfine_field_T": null}}}, "ground_state": {"method": "r²SCAN", "program": "dft", "energy_above_hull_meV_per_atom": 12, "magnetic_order": "antiferromagnetic", "kind_of_order_is_decided_in_this_method": false}, "notes_on_the_results": {"notes": ["The parameters are for atoms at rest. Velocities are for the γ ray of 73 keV. The splitting has the sign of eQVzz, for the ground level's tabulated quadrupole moment Q of +751 mb (Stone, IAEA, INDC(NDS)-0833, 2021).", "At Ir, a coarser mesh of k-points changes the quadrupole splitting by 0.09 mm/s.", "At Ir the calculation gives a contact hyperfine field of size 25.5 T.", "By Löwdin's projections in the DFT code, Ir's d orbitals hold 8.14 electrons, and dxy + dx²−y² − (dxz + dyz)/2 − dz² is −0.02, with z along the axis of Vzz. These counts move charge from anions to cations, so they compare only between sites with like neighbours, and to about 0.03 electron. A positive imbalance makes Vzz more positive, but uneven p orbitals, which aren't counted, often outweigh it.", "The isomer shift is against Ir metal, from the density at the nucleus by a straight line that is fitted to the measured shifts of 7 sites. So few sites make the known error itself unsure, and five of them are complex ions, which we calculated in salts of our own choice.", "The remaining notes are on the crystal's structure and ground state.", "In its magnetic order, a distortion strains the crystal by up to 1.0% and shifts atoms by up to 0.02 Å, which is averaged out in the structure that is given."]}, "run_times": {"this_property": ["r²SCAN single point with electric field gradients (16 atoms, 700 k-points, spin-polarised): 2.6 min on 16 vCPUs (Intel Xeon).", "r²SCAN single point with electric field gradients on a coarser k-mesh as a check (16 atoms, 352 k-points, spin-polarised): 67 s on 16 vCPUs (Intel Xeon).", "r²SCAN single point (16 atoms, 400 k-points, spin-polarised): 79 s on 16 vCPUs (AMD EPYC).", "Together these used 80 vCPU-minutes."]}}